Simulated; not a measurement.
{"formula": "TaMoCo4", "space_group": "P-3m1", "property": "electric field gradients and quadrupole couplings", "method": {"name": "r²SCAN", "program": "dft", "known_error": "In our tests on 74 crystals, none a known magnet or with a U, 83 quadrupole couplings lay typically 10% from the measured ones, but small ones can be far off, and in four salts with nearly degenerate d orbitals Fe's Mössbauer splittings were mostly 1.6 to 3 times too large."}, "notes": ["The gradients are for atoms at rest. Vzz is the tensor's principal value of largest size. A coupling is the size of eQVzz/h, for the isotope's tabulated quadrupole moment Q (Stone, IAEA, INDC(NDS)-0833, 2021). A site's number counts its element's sites in the structure's order.", "Spin–orbit coupling is left out, which can move the gradients at and beside Ta. In our tests it moved some heavy elements' by next to nothing, and Bi's in Bi₂Se₃ by over half.", "The gradients are those of the magnetic state, whose order, uneven filling of the orbitals or slight distortion can give a site a gradient or an asymmetry that the structure's symmetry forbids. Where it makes a site's atoms differ, the largest is given. An NQR line leaves out the hyperfine field of that order, which would split it.", "The remaining notes are on the crystal's structure and ground state.", "r²SCAN puts the magnetic metals Cr, Fe and Co too low in energy beside many of their compounds, so one that has been made can seem unstable, most of all where that element is among its competing phases.", "r²SCAN can give a metal moments that are too large, or that the real one lacks, and can choose the wrong order."], "caution": "Some of these results are doubtful; see the notes after them.", "structure": {"cell": {"a": 4.741, "c": 7.757}, "sites": [["Ta", "2d", "1/3", "2/3", 0.0698], ["Mo", "2d", "1/3", "2/3", 0.4505], ["Co", "1a", 0, 0, 0], ["Co", "1b", 0, 0, 0.5], ["Co", "6i", 0.1698, 0.8302, 0.7489]], "relaxed_in": "r²SCAN", "starting_structure": "a calculated one from the Alexandria database"}, "values": {"sites": {"Ta": {"Vzz_1e21_V_per_m2": 2.17, "asymmetry": 0.0, "isotope": "181Ta", "quadrupole_coupling_size_MHz": 166, "highest_NQR_line_MHz": 35.6}, "Mo": {"Vzz_1e21_V_per_m2": -0.83, "asymmetry": 0.0, "isotope": "95Mo", "quadrupole_coupling_size_MHz": 0.443, "highest_NQR_line_MHz": 0.133}, "Co1": {"Vzz_1e21_V_per_m2": -2.99, "asymmetry": 0.0, "Vzz_axis": "along c", "isotope": "59Co", "quadrupole_coupling_size_MHz": 30.4, "highest_NQR_line_MHz": 6.51}, "Co2": {"Vzz_1e21_V_per_m2": -3.21, "asymmetry": 0.0, "Vzz_axis": "along c", "isotope": "59Co", "quadrupole_coupling_size_MHz": 32.6, "highest_NQR_line_MHz": 6.99}, "Co3": {"Vzz_1e21_V_per_m2": -3.08, "asymmetry": 0.05, "Vzz_axis": "at 31° to its shortest bond (to Co)", "isotope": "59Co", "quadrupole_coupling_size_MHz": 31.2, "highest_NQR_line_MHz": 6.69}}}, "ground_state": {"method": "r²SCAN", "program": "dft", "energy_above_hull_meV_per_atom": 61, "magnetic_order": "ferromagnetic"}, "notes_on_the_results": {"notes": ["By Löwdin's projections, Co1's d orbitals hold 7.73 electrons, and dxy + dx²−y² − (dxz + dyz)/2 − dz² is +0.01, with z along the axis of Vzz; Co2's d orbitals hold 7.71 electrons, and dxy + dx²−y² − (dxz + dyz)/2 − dz² is −0.05, with z along the axis of Vzz; Co3's d orbitals hold 7.72 electrons, and dxy + dx²−y² − (dxz + dyz)/2 − dz² is −0.04, with z along the axis of Vzz. These counts move charge from anions to cations, so they compare only between sites with like neighbours, and to about 0.03 electron. A positive imbalance makes Vzz more positive, but uneven p orbitals, which aren't counted, often outweigh it.", "At Ta and Mo, a coarser mesh of k-points may change the gradient by up to a quarter, or by 0.04 × 10²¹ V/m² where it is small."]}, "run_times": {"this_property": ["r²SCAN single point with electric field gradients, 2 runs (12 atoms, spin-polarised): 75 s (756 k-points) and 2.0 min (1,536 k-points) on 16 vCPUs (Intel Xeon).", "r²SCAN single point (12 atoms, 756 k-points, spin-polarised): 97 s on 16 vCPUs (Intel Xeon).", "Together these used 78 vCPU-minutes."]}}